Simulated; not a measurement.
{"formula": "C10H6N2O4", "space_group": "P-1", "property": "point defect", "of": {"defect": "F on O's site", "site": ["O", "2i", 0.293, 0.4278, 0.9242]}, "method": {"name": "r²SCAN+rVV10 supercell at one k-point, searched from several starting structures in PBEsol, corrected for its size, and set against HSE06's band edges", "program": "VASP 6.6.1, with our DFT code for the band edges and the permittivity, and pydefect 0.10.1 for the correction"}, "notes": ["Charges from +1 to −1 were calculated, in a supercell of 88 atoms whose images lie 9.2 Å apart. There, at one mean-value k-point, away from Γ, VASP relaxed twelve defect structures with PBEsol, and then, with r²SCAN+rVV10, the best at each charge that the defect held. A relaxation stops, often at its first step in the second functional, once it is predicted to gain under 4 meV more in the first or 8 meV in the second, and that gain is counted. One that runs out of steps may have up to 50 meV left. The size correction (after Kumagai and Oba) uses a static permittivity of 2.7 to 4.7 by axis. Of three sites it is on the one that is lowest at a charge of +1, by 0.17 and 0.19 eV in PBEsol. Its other charges were started only there, and on another site its levels may differ. Of the four sites that O has, only three were calculated.", "The remaining notes are on the crystal's structure and ground state.", "In a crystal of molecules, the gap in r²SCAN+rVV10 was typically 35 to 45% narrower than by G₀W₀ in our tests."], "caution": "Some of these results are doubtful; see the notes after them.", "structure": {"cell": {"a": 7.494, "b": 7.036, "c": 9.085, "alpha": 111.64, "beta": 104.01, "gamma": 91.12}, "sites": [["C", "2i", 0.0243, 0.192, 0.2433], ["C", "2i", 0.0602, 0.3358, 0.177], ["C", "2i", 0.0997, 0.2274, 0.4065], ["C", "2i", 0.1722, 0.5161, 0.2766], ["C", "2i", 0.2165, 0.4107, 0.5133], ["C", "2i", 0.2526, 0.5579, 0.4452], ["C", "2i", 0.3006, 0.468, 0.6851], ["C", "2i", 0.3696, 0.7424, 0.5438], ["C", "2i", 0.417, 0.6471, 0.7798], ["C", "2i", 0.4511, 0.7816, 0.7063], ["H", "2i", 0.0009, 0.6967, 0.952], ["H", "2i", 0.0692, 0.1127, 0.4519], ["H", "2i", 0.0653, 0.95, 0.8345], ["H", "2i", 0.2041, 0.6288, 0.2285], ["H", "2i", 0.3965, 0.8512, 0.4907], ["H", "2i", 0.4818, 0.6819, 0.908], ["O", "2i", 0.2071, 0.159, 0.6979], ["O", "2i", 0.293, 0.4278, 0.9242], ["O", "2i", 0.3349, 0.0112, 0.0551], ["O", "2i", 0.4021, 0.9061, 0.2556], ["N", "2i", 0.2648, 0.3424, 0.7747], ["N", "2i", 0.4203, 0.0322, 0.1943]], "relaxed_in": "r²SCAN+rVV10", "starting_structure": "a measured one from the Crystallography Open Database"}, "values": {"host_band_gap_eV": 2.84, "stable_charges": [1, 0, -1], "further_charges_may_be_stable": true, "transition_levels": [{"charges": "+1/0", "above_valence_band_eV": null, "below_conduction_band_eV": null}, {"charges": "0/-1", "above_valence_band_eV": 2.58, "below_conduction_band_eV": 0.26}], "formation_energy_with_fermi_level_at_valence_band_top_eV": {"+1": null, "0": 1.01, "-1": 3.59}, "formation_energy_with_fermi_level_in_mid_gap_eV": 1.01, "growth_for_these_energies": {"chemical_potentials_from_elements_at_0_K_eV": {"F": -3.02, "O": -2.08}, "in_equilibrium_with": ["the phases into which the crystal would decompose, in its place", "elemental C", "solid C₃H₃O₃N₃ from the Materials Project", "solid NH₄HCO₃ from the Materials Project", "solid CO₂ from the Materials Project", "solid NH₄HF₂ from the Materials Project"]}, "unpaired_electrons": {"+1": 0, "0": 1, "-1": 0}}, "ground_state": {"method": "r²SCAN+rVV10", "program": "our DFT code", "energy_above_hull_meV_per_atom": 511, "magnetic_order": "none"}, "notes_on_the_results": {"notes": ["Aligned by the mean electrostatic potential, HSE06's valence-band top lies 0.27 eV below r²SCAN+rVV10's, and its conduction-band bottom 0.41 eV above r²SCAN+rVV10's, whose gap is 2.16 eV with the supercell's settings. Unless it is said below, a deep level stays put while those edges move, so its depth changes by that edge's shift.", "It isn't clear whether one of its orbitals shifts with a band edge from r²SCAN to HSE06, which leaves its donor level (between 2.23 and 2.76 eV below the conduction-band bottom) unsettled.", "At a charge of +1, it has 1 N at 1.44 Å, where O had 1 N at 1.23 Å. At a charge of 0, with one unpaired electron and 62% of the atoms' spin on one N, one O and two C, it has 1 N at 1.49 Å, where O had 1 N at 1.23 Å. At a charge of −1, it has 1 N at 1.95 Å and 3 H at 2.17 to 2.31 Å, where O had 1 N at 1.23 Å and 2 H at 2.33 Å, and lies 0.5 Å off the site.", "By these energies the crystal can't form from H₂, N₂ and O₂ at 1000 K and 1 bar (−0.71 eV for H, −1.03 eV for N and −1.10 eV for O), so, of the growths that its competing phases allow, the one that needs the least of those gases is taken, whether or not it is the best. These energies put the crystal 511 meV per atom above its competing phases of other formulas, so it is taken as level with them, which narrows the chemical potentials' range or fixes them.", "At a charge of +1 the defect can capture an electron from the conduction-band bottom, which frees 2.23 eV. Its luminescence isn't settled, since its level (+1/0) turns on whether one of its orbitals moves with a band edge, which is in doubt, so these numbers are only for information. The atoms then move, by 1.2 amu^½ Å in mass-weighted distance, and give 0.21 eV to phonons, so the emission peaks at 2.02 eV. Of that relaxation, 0.08 eV is the correction for the cell's size, mostly for the ions' polarisation beyond it. The motion and its forces are only those within the cell. By the forces that set off that motion, the phonons' mean energy is 133 meV, and so the Huang–Rhys factor is 1.6. That makes the band 0.39 eV wide at half its height in the cold, and 0.39 eV at 300 K. The two states' parabolas cross 4.9 eV up, which is the classical barrier to capture without light. Any error in HSE06's gap passes into these energies.", "These numbers aren't settled, and are only for information. With the Fermi level at the valence-band top, the formation energy came out at 0.41 eV at a charge of +1. Counted from the valence-band top, the runs put the level (+1/0) at 0.61 eV.", "No growth is in equilibrium with so unstable a crystal. Its own atoms' chemical potentials are on average 0.51 eV higher than those that are used, and one element's may be many times that, which would shift the formation energies, but not the levels.", "The level (0/−1) lies inside r²SCAN's own conduction band, and would leave the gap if it moved with that edge to HSE06's. Only the nearest neighbours are listed, so longer bonds may be left out. HSE06 often makes so wide a gap too narrow, by a few tenths of an eV or, in the widest, by over 2 eV, so levels may lie further from one edge or both than is given, and one just inside the true gap may be missed. The edges' error also passes into the formation energies of charged states, and of those with a shallow or localised carrier.", "The remaining notes are on the crystal's structure and ground state.", "The crystal's relaxation moved far from the starting structure.", "Its volume ends 10% smaller and its cell's b ends 9% shorter than in the measured structure from which it began. The calculation leaves out thermal and zero-point expansion."], "on_the_method": {"known_error": "Twenty donors' levels were 0.15 eV from measured ones on average, but the seven deeper than 0.1 eV were 0.4 off and the worst 1.4; formation energies were 0.5 eV off for Schottky and Frenkel pairs, nearly all in halides, and a like calculation of neutral oxygen vacancies was 0.8 eV off."}}, "run_times": {"this_property": ["Our DFT code, r²SCAN single point, 2 runs (44 atoms): 10 s (96 k-points) and 11 s (36 k-points) on 16 vCPUs (AMD EPYC).", "Our DFT code, r²SCAN single point with band energies, 3 runs (44 atoms): from 11 s (48 k-points, bands at 4 k-points) to 17 s (36 k-points, bands at 69 k-points) on 16 vCPUs, summing to 40 s.", "Our DFT code, HSE06 single point with band energies (44 atoms, 36 k-points, bands at 3 k-points): 4.1 min on 32 vCPUs (Intel Xeon).", "Our DFT code, r²SCAN DFPT Γ-point phonons, permittivity and Born charges with their ground state (44 atoms, 36 k-points, further k-points of its own for the field's response): 2.9 min on 16 vCPUs (Intel Xeon).", "pydefect, finite-size charge corrections, 12 runs: 2 to 3 s each on 4 vCPUs (Intel Xeon), summing to 26 s.", "Its runs, timed or not, include those on the perfect crystal, and any on an element, but not those behind its hull of competing phases."]}}